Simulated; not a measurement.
{"formula": "RbMnAtO6", "space_group": "P312", "property": "refractive index and optical absorption", "method": {"name": "r²SCAN by independent particles, moved to HSE06's gap, without excitons, local fields, phonons or spin–orbit coupling", "program": "dft", "known_error": "We have no test on magnets, and in our tests on 54 other crystals with direct gaps over 1.2 eV, it missed the refractive index measured below the gap by 3% on average."}, "notes": ["In a magnet one shift for all transitions is crude, and those within an ion's own shell, which colour many such crystals, are missing. Its magnetic order, with its orbitals, has less symmetry than the given structure, and so adds to any difference between polarisations. Domains, or warmth, would average that part out. If p, d or f levels of At form a band edge, spin–orbit coupling mixes them, which can brighten a weak or forbidden transition, though not one that parity forbids, and can shrink the spread between polarisations.", "The onsets share the error of HSE06's gap. In our tests on 44 magnetic insulators of 3d metals, HSE06 missed the measured gap, mostly an edge of absorption, by 0.7 eV on average, and was usually too wide.", "The remaining notes are on the crystal's structure and ground state.", "Nearly all the compounds of At from which the hull is built are copies of like elements' compounds, so a missing competing phase is likelier than usual.", "Spin–orbit coupling, left out unless a result names it, is strong in At. In our r²SCAN tests it raised four astatides' formation energies by 0.2 eV per At atom, lowered KAtF₄'s by as much, and narrowed the astatides' gaps by up to 0.9 eV.", "r²SCAN can choose the wrong magnetic order, or give one to a crystal that really has none."], "caution": "Some of these results are doubtful; see the notes after them.", "structure": {"cell": {"a": 5.182, "c": 6.407}, "sites": [["Rb", "1a", 0, 0, 0], ["Mn", "1d", "1/3", "2/3", 0.5], ["At", "1f", "2/3", "1/3", 0.5], ["O", "6l", 0.3733, -0.0167, 0.6716]], "relaxed_in": "r²SCAN", "starting_structure": "a guess, made by putting other elements into another crystal's structure, with its cell estimated from like compounds, by learned potentials and a fit to DFT's volumes"}, "values": {"refractive_index_at_long_wavelengths": 2.06, "electronic_permittivity": 4.25, "refractive_index_at_589_nm": 2.19, "refractive_index_at_589_nm_by_polarisation": {"across c": 2.3, "along c": 1.95}, "birefringence_at_long_wavelengths": 0.265, "birefringence_at_589_nm": 0.359, "abbe_number": null, "onset_of_direct_absorption_at_1_per_μm_eV": 2.68, "onset_above_band_gap_eV": 0.1, "onset_of_direct_absorption_at_10_per_μm_eV": 3.18, "direct_absorption_at_589_nm_per_μm": 0, "efficiency_of_an_ideal_solar_cell_0.5_μm_thick_by_direct_absorption_percent": 8.8}, "ground_state": {"method": "r²SCAN", "program": "dft", "energy_above_hull_meV_per_atom": 126, "magnetic_order": "antiferromagnetic"}, "notes_on_the_results": {"notes": ["Every transition is moved up by 1.28 eV, which makes the least direct gap 2.62 eV, as in HSE06. The band gap in HSE06 is 2.58 eV, and without phonons nothing is absorbed between the two.", "The transition across r²SCAN's least direct gap is weak: its Kane energy 2|p|²/m is 0.02 eV, as a mean over polarisations (0.03 across c and 0.00 along c). No transition at that point up to 3.0 eV higher has a mean Kane energy of 1 eV.", "Some polarisation reaches 1 per μm at 2.64 eV, and at 3.28 eV all of them do, a spread of 0.64 eV. By axis, it is first reached at 2.67 eV across c and 3.22 eV along c.", "Up to 10 eV, the mean ε₂, smoothed by 0.1 eV, has 6 peaks, of which the lowest in energy and the most prominent are 2.0 at 3.3 eV, 4.2 at 5.2 eV, 3.6 at 7.1 eV and 5.2 at 9.0 eV.", "The mean index rises by 0.1472 from 656 to 486 nm, for an Abbe number of 8.1, which doesn't count, since the crystal absorbs at or near those wavelengths.", "Sunlight (AM1.5G) offers 5.2 mA/cm² above the band gap of 2.58 eV, of which a film 500 nm thick on a mirror, with no reflection at its front, absorbs 4.2. With only the radiative loss of a perfect absorber with that gap, a film's efficiency would be 8.8%.", "The order of its spins splits polarisations that the given structure makes alike, so the spread of the onsets is unsure, and the birefringence may owe something to that order.", "The remaining notes are on the crystal's structure and ground state.", "A non-collinear magnetic order, of which none was calculated, is likely to be lower.", "Without a U, the gap in r²SCAN of a compound with moments on an open d shell can be several times too narrow."]}, "run_times": {"this_property": ["HSE06 single point with band energies (18 atoms, 30 k-points, bands at 4 k-points, spin-polarised): 2.4 min on 16 vCPUs (Intel Xeon).", "r²SCAN single point with independent-particle optics, 2 runs (18 atoms, 192 k-points, spin-polarised): 60 s (1 k-point for the optics, 35 empty bands) and 7.2 min (71 empty bands, k·p interpolation between the k-points) on 16 vCPUs (AMD EPYC).", "Together these used 2.8 vCPU-hours."]}}